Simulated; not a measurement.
{"material": "GaN with La on 33.3% of the cation sites, stress-free", "series": ["GaN with 16 X on cation sites, in a cell of 48 formula units, stress-free: the element X changes", "GaN with n La on cation sites, in a cell of 48 formula units, stress-free: the number n changes"], "method": "Plane-wave PAW DFT in our DFT code, with static nuclei, in a neutral periodic cell of 48 formula units, Ga32La16N48. Structures were searched with the learned potential PET-MAD, which also proposed the steps, and relaxed on r²SCAN+rVV10's forces at the k-point (¼, ¼, ¼). Values in r²SCAN, PBEsol and LDA are each relaxed again in that functional, on its own lattice, and HSE06's are single points on the r²SCAN+rVV10 structures. Energies, gaps and charges are taken on four k-points that include Γ, after a search for lower electronic states, which also tries spin in the main method, and in the others if the gap is narrow. A gap is between the last filled and the first empty level there, a defect's included. The smooth cutoff is centred at 570 eV, or 510 eV in HSE06. The cell's size and c/a are free, and it keeps its hexagonal or cubic shape. The cations are in one fixed quasi-random arrangement. Coordinations are Hoppe's effective ones, with their weighted bond lengths. The layered structure is the wurtzite's own cell, relaxed with each column's mean buckling held at zero, so it needn't be a minimum. Rock salt and zinc blende have a quasi-random arrangement of their own. Two cells' levels are lined up by the mean electrostatic potential at their N atoms. There is no vibrational, surface or interface energy.", "known_errors": ["The checks against measurements give mean differences, for r²SCAN+rVV10 unless another method is named. Our marks were set beforehand. A value's is in brackets, and changes between compositions or stresses have to be within 50% of their size, with 80% going the right way.", "The lattice constant a, against AlScN and GaScN films: 0.8% off on 13 values (mark 1%); the changes are 31% off; 9 of 9 go the right way. This met our marks.", "The ratio c/a, against AlScN, AlBN, GaScN and ZnMgO films: 0.9% off on 20 values (mark 1.5%); the changes are 33% off; 12 of 12 go the right way. This met our marks.", "The HSE06 gap, against AlScN, AlBN, AlYN and ZnMgO films: 12% off on 13 values (mark 10%); the changes are 39% off; 7 of 8 go the right way. This missed our marks.", "The dopant's share past which rock salt is lower than wurtzite, against where it first appears in films: 33% off on 4 values (mark 25%). This missed our marks. It's 49% against 35 to 40% in AlScN, 37% against 58% in ZnMgO, and 19% against 30% in AlCrN.", "Other dopants weren't checked, nor the effects of vacancies or strain.", "VASP's r²SCAN+rVV10 differs by 1% on 7 energies (of 339 meV per formula unit on average).", "In undoped crystals, on 33 energies (of 350 meV per formula unit on average), the differences from the RPA are 3% for r²SCAN+rVV10, 5% for r²SCAN, 9% for PBEsol, 6% for LDA and 4% for HSE06.", "A doped cell's stress-free phases are searched twice, the second time harder. So a lower form may remain.", "Another quasi-random arrangement of the dopants changed 36 energies between phases by 5% on average, and 27 meV per formula unit at most."], "energy_over_the_wurtzite_phase_meV_per_formula_unit": {"layered hexagonal (held flat)": {"r²SCAN+rVV10": 295.5, "r²SCAN": 281.9, "PBEsol": 274.3, "LDA": 293.7, "HSE06": 278.9, "methods_agree_on_the_sign": "yes"}, "zinc blende": {"r²SCAN+rVV10": 39.6, "r²SCAN": 40.6, "PBEsol": 40.4, "LDA": 39.2, "HSE06": 46.7, "methods_agree_on_the_sign": "yes"}}, "lowest_of_these": {"r²SCAN+rVV10": "wurtzite", "r²SCAN": "wurtzite", "PBEsol": "wurtzite", "LDA": "wurtzite", "HSE06": "wurtzite"}, "changes": {"from": "GaN, stress-free", "the layered hexagonal (held flat) phase's energy over the wurtzite phase's, in meV per formula unit": {"r²SCAN+rVV10": -194.7, "r²SCAN": -213.5, "PBEsol": -193.8, "LDA": -193.3, "HSE06": -210.8, "methods_agree_on_the_sign": "yes"}, "the zinc blende phase's energy over the wurtzite phase's, in meV per formula unit": {"r²SCAN+rVV10": 25.9, "r²SCAN": 26.6, "PBEsol": 28.8, "LDA": 28.4, "HSE06": 27.8, "methods_agree_on_the_sign": "yes"}, "the wurtzite phase's gap, in eV": {"r²SCAN+rVV10": -0.87, "r²SCAN": -0.84, "PBEsol": -0.77, "LDA": -0.93, "HSE06": -0.97, "methods_agree_on_the_sign": "yes"}, "the wurtzite phase's last filled and first empty levels, in eV": {"HSE06": [-0.08, -1.05]}}, "phases": {"wurtzite": {"search": "PET-MAD relaxed 51 starts, of which 51 kept this phase, and r²SCAN+rVV10 refined 2.", "r²SCAN+rVV10": {"a_A": 3.431, "c_A": 5.52, "c_over_a": 1.609, "mean_u": 0.3803, "least_and_most_buckling_of_a_column_A": [0.26, 0.89], "volume_per_cation_site_A3": 28.14, "by_element": {"Ga": {"coordination": 3.9, "bond_A": 1.981, "bader_charge_e": 1.59}, "La": {"coordination": 4.0, "bond_A": 2.376, "bader_charge_e": 1.82}, "N": {"coordination": 3.2, "bond_A": 2.019, "bader_charge_e": -1.67}}}, "r²SCAN": {"a_A": 3.445, "c_A": 5.532}, "PBEsol": {"a_A": 3.431, "c_A": 5.507}, "LDA": {"a_A": 3.394, "c_A": 5.466}, "gap_eV": {"r²SCAN+rVV10": 1.5, "r²SCAN": 1.52, "PBEsol": 1.12, "LDA": 1.2, "HSE06": 2.29}}, "layered hexagonal (held flat)": {"r²SCAN+rVV10": {"a_A": 3.58, "c_A": 5.343, "c_over_a": 1.493, "mean_u": 0.5, "least_and_most_buckling_of_a_column_A": [0.0, 0.0], "volume_per_cation_site_A3": 29.65, "by_element": {"Ga": {"coordination": 3.5, "bond_A": 1.951, "bader_charge_e": 1.57}, "La": {"coordination": 4.2, "bond_A": 2.394, "bader_charge_e": 1.86}, "N": {"coordination": 2.7, "bond_A": 1.975, "bader_charge_e": -1.67}}}, "r²SCAN": {"a_A": 3.579, "c_A": 5.436}, "PBEsol": {"a_A": 3.587, "c_A": 5.274}, "LDA": {"a_A": 3.56, "c_A": 5.197}, "gap_eV": {"r²SCAN+rVV10": 1.25, "r²SCAN": 1.28, "PBEsol": 0.88, "LDA": 0.96, "HSE06": 2.01}, "last_filled_and_first_empty_levels'_shifts_from_the_wurtzite_phase_eV": {"HSE06": [0.21, -0.07]}}, "rock salt": {"search": "PET-MAD relaxed 27 starts, of which 0 kept this phase, and r²SCAN+rVV10 refined 2.", "not_found": "In r²SCAN+rVV10 it distorted past our own limit of 0.40 Å rms. It ended 0.96 Å rms from that lattice's sites. That end lies at +215.0 meV per formula unit from the wurtzite phase."}, "zinc blende": {"search": "PET-MAD relaxed 51 starts, of which 51 kept this phase, and r²SCAN+rVV10 refined 2.", "r²SCAN+rVV10": {"a_A": 4.823, "volume_per_cation_site_A3": 28.04, "by_element": {"Ga": {"coordination": 3.9, "bond_A": 1.978, "bader_charge_e": 1.58}, "La": {"coordination": 4.0, "bond_A": 2.375, "bader_charge_e": 1.81}, "N": {"coordination": 3.2, "bond_A": 2.016, "bader_charge_e": -1.66}}}, "r²SCAN": {"a_A": 4.839}, "PBEsol": {"a_A": 4.819}, "LDA": {"a_A": 4.773}, "gap_eV": {"r²SCAN+rVV10": 1.73, "r²SCAN": 1.73, "PBEsol": 1.32, "LDA": 1.43, "HSE06": 2.52}, "last_filled_and_first_empty_levels'_shifts_from_the_wurtzite_phase_eV": {"HSE06": [-0.11, 0.11]}}}, "r²SCAN+rVV10_structure_of_the_wurtzite_phase": {"cell_A": [[10.294, 0.0, 0.0], [0.0, 11.886, 0.0], [0.0, 0.0, 11.04]], "fractional_positions": {"Ga": "0.9986 0.0239 0.9882; 0.1688 0.2427 0.9954; 0.9978 0.1531 0.2367; 0.9958 0.0181 0.4996; 0.1403 0.2609 0.4991; 0.9872 0.1723 0.7438; 0.1573 0.4117 0.7516; 0.9965 0.6766 0.2767; 0.1608 0.9334 0.2687; 0.9857 0.4990 0.5211; 0.9850 0.6701 0.7512; 0.1538 0.9181 0.7546; 0.3307 0.1698 0.2630; 0.5086 0.4041 0.2568; 0.5244 0.2500 0.4763; 0.3269 0.4956 0.0144; 0.4934 0.7423 0.9930; 0.5297 0.9201 0.2593; 0.5231 0.7486 0.5057; 0.5133 0.9027 0.7384; 0.8244 0.2452 0.9745; 0.6807 0.1518 0.2625; 0.6902 0.9913 0.4970; 0.8352 0.2484 0.5061; 0.6736 0.1552 0.7236; 0.8295 0.4129 0.7379; 0.6407 0.5010 0.9882; 0.8526 0.9217 0.2621; 0.6863 0.5039 0.5092; 0.8322 0.7513 0.5144; 0.6745 0.6683 0.7378; 0.8452 0.9254 0.7377", "La": "0.1463 0.4015 0.2420; 0.9755 0.4863 0.9805; 0.1161 0.7687 0.0220; 0.1576 0.7681 0.5030; 0.3384 0.9905 0.0164; 0.5132 0.2655 0.0240; 0.3641 0.0145 0.4841; 0.3161 0.1566 0.7369; 0.5229 0.3967 0.7463; 0.3548 0.6754 0.2385; 0.3381 0.4804 0.4914; 0.3414 0.6681 0.7670; 0.6716 0.0085 0.9951; 0.8178 0.3989 0.2624; 0.7928 0.7651 0.9899; 0.6907 0.6657 0.2557", "N": "0.0051 0.9993 0.1804; 0.1667 0.2113 0.1724; 0.9886 0.1748 0.4262; 0.1262 0.4174 0.4508; 0.0015 0.0125 0.6804; 0.1284 0.2615 0.6778; 0.9973 0.1821 0.9270; 0.1818 0.4024 0.9452; 0.9741 0.5347 0.1932; 0.1565 0.7678 0.2488; 0.9715 0.6540 0.4540; 0.1519 0.9584 0.4376; 0.9942 0.5006 0.7088; 0.1403 0.7571 0.7256; 0.9640 0.6657 0.9223; 0.1473 0.9471 0.9269; 0.3492 0.0009 0.2413; 0.5109 0.2344 0.2370; 0.3213 0.2195 0.4341; 0.5517 0.4091 0.4302; 0.3320 0.9572 0.6945; 0.5154 0.2142 0.6484; 0.3304 0.1731 0.9455; 0.4769 0.4379 0.9437; 0.3484 0.4704 0.2000; 0.5342 0.7846 0.1594; 0.3598 0.6791 0.4600; 0.5484 0.8981 0.4322; 0.3159 0.4791 0.6996; 0.5306 0.7526 0.6775; 0.3211 0.6638 0.9979; 0.5121 0.8856 0.9119; 0.6875 0.9985 0.2141; 0.8318 0.2190 0.1603; 0.6856 0.1580 0.4392; 0.8357 0.4116 0.4745; 0.6770 0.9935 0.6794; 0.8292 0.2476 0.6827; 0.6710 0.1769 0.8980; 0.7793 0.4000 0.9156; 0.6423 0.4834 0.1636; 0.8697 0.7727 0.1971; 0.6799 0.6636 0.4631; 0.8514 0.9154 0.4461; 0.6920 0.5144 0.6815; 0.8340 0.7591 0.6945; 0.6263 0.6478 0.9138; 0.8597 0.9402 0.9130"}}, "notes_on_the_results": {"doubts": ["In the r²SCAN+rVV10 relaxation's own k-point and electronic state, the zinc blende phase lies at 37.4 meV per formula unit, and not 39.6."]}, "run_times": ["one phase's search with PET-MAD, and its r²SCAN+rVV10 relaxations in our DFT code, 3 runs (96 atoms): 235 to 972 s each on 4 vCPUs (AMD EPYC).", "one phase's search with PET-MAD, and its r²SCAN+rVV10 relaxations in our DFT code, 3 runs (96 atoms): 166 to 829 s each on 8 vCPUs (AMD EPYC).", "relaxations in our DFT code, with steps from PET-MAD, with no result as it ran out of memory: 118 s on 8 vCPUs (AMD EPYC).", "one route's r²SCAN+rVV10 relaxations and elastic bands in our DFT code, with starts and steps from PET-MAD (96 atoms): 446 s on 16 vCPUs (AMD EPYC).", "r²SCAN+rVV10 single points in our DFT code, with a search for lower electronic states and Bader charges (96 atoms): 512 s on 8 vCPUs (AMD EPYC).", "the phases, bands and saddle relaxed again in r²SCAN, in our DFT code, with steps from PET-MAD (96 atoms): 332 s on 4 vCPUs (AMD EPYC).", "r²SCAN single points in our DFT code, with a search for lower electronic states (96 atoms): 65 s on 8 vCPUs (AMD EPYC).", "the phases, bands and saddle relaxed again in PBEsol, in our DFT code, with steps from PET-MAD (96 atoms): 259 s on 4 vCPUs (AMD EPYC).", "PBEsol single points in our DFT code, with a search for lower electronic states (96 atoms): 50 s on 8 vCPUs (AMD EPYC).", "the phases, bands and saddle relaxed again in LDA, in our DFT code, with steps from PET-MAD (96 atoms): 247 s on 4 vCPUs (AMD EPYC).", "LDA single points in our DFT code, with a search for lower electronic states (96 atoms): 56 s on 8 vCPUs (AMD EPYC).", "HSE06 single points in our DFT code, with a search for lower electronic states (96 atoms): 55 s on one H200."]}